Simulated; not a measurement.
{"formula": "SrPdZnSb2", "space_group": "P4/nmm", "property": "orbital make-up of the electronic states", "method": {"name": "r²SCAN, with Löwdin's projections of the states", "program": "our DFT code", "known_error": "In our tests on 61 crystals, our DFT code and VASP agreed within 0.05 eV on a centre and 1 point on a share nine times in ten, but another choice of orbitals often changes a share by 10 to 60% of itself, and typically moves a centre by 0.1 eV, or by 0.3 for an early metal's d and 0.7 for a metal's p."}, "notes": ["Our DFT code projects the states on free atoms' orbitals, made orthogonal by Löwdin's method, and our own script averages over energy, so counts and shares are approximate.", "A shell's centre is the mean energy of the middle 80% of its filled states, over all its element's atoms, and its marks are the means around their 10% and 90% points. Its count includes its share of the bonds, so a formally empty shell has one too.", "In our tests against measurement (in arXiv:1505.05245 and arXiv:2007.11150), r²SCAN put the d states of Zn and Cd 1.6 to 3.2 eV too high.", "Energies are from the Fermi level, and states are counted down to −12 eV, or −17 for Zn 3d, Sb 5s and Sb 5p. A shell may have gaps between its marks, so its centre is a mean and needn't be a level. Weight in a distant band can pull a mark far out, and the centre too.", "Densities of states are of both spins, and are converged to about 5%, except beside narrow peaks and in dips. Those at the Fermi level are averaged over about 0.1 eV, so beside a steep edge they take in its tail.", "The rest of the states lies in shells that aren't named, such as most elements' outer s, or in no orbital, as between the atoms. Most metals' empty p shells aren't projected on, so their neighbours' counts and shares take in part of that weight.", "The empty d shell of Sr is projected on for the shares, and not for the counts.", "The d shell of Sr is wide enough to take in part of the neighbours' states, so its weight at the Fermi level can be too high.", "These states are calculated without spin–orbit coupling, which would split Sb 5p."], "structure": {"origin_choice": 2, "cell": {"a": 4.633, "c": 11.296}, "sites": [["Sr", "2c", 0.25, 0.25, 0.2577], ["Pd", "2c", 0.25, 0.25, 0.6298], ["Zn", "2a", 0.75, 0.25, 0], ["Sb", "2b", 0.75, 0.25, 0.5], ["Sb", "2c", 0.25, 0.25, 0.8664]], "relaxed_in": "r²SCAN", "starting_structure": "a calculated one from the Open Quantum Materials Database"}, "values": {"filled_shells": {"Pd 4d": {"electrons_per_atom": 9.5, "centre_eV": -3.42, "lower_mark_eV": -4.9, "upper_mark_eV": -1.8}, "Zn 3d": {"electrons_per_atom": 10.0, "centre_eV": -7.98, "lower_mark_eV": -8.1, "upper_mark_eV": -7.8}, "Sb 5s": {"electrons_per_atom": 1.7, "centre_eV": -9.9, "lower_mark_eV": -11.4, "upper_mark_eV": -4.2}, "Sb 5p": {"electrons_per_atom": 4.1, "centre_eV": -3.45, "lower_mark_eV": -6.1, "upper_mark_eV": -1.0}}, "states_at_the_fermi_level_per_eV_per_atom": 0.2, "mean_states_per_eV_per_atom_in_ranges_from_the_fermi_level": {"−1.5 to 0 eV": 0.35, "−0.3 to 0 eV": 0.21, "0 to 0.3 eV": 0.24, "0 to 1.5 eV": 0.29}, "shares_at_the_fermi_level_percent": {"Sb 5p": 36, "Sr 4d": 15, "Pd 4d": 14, "Sb 5s": 6, "the rest": 29}, "states_at_the_fermi_level_per_eV_per_atom_of_its_element": {"Sr 4d": 0.15, "Pd 4d": 0.14, "Zn 3d": 0.002, "Sb 5s": 0.028, "Sb 5p": 0.18}}, "ground_state": {"method": "r²SCAN", "program": "our DFT code", "energy_above_hull_meV_per_atom": 43, "magnetic_order": "none"}, "notes_on_the_results": {"notes": ["Within 1.5 eV of the Fermi level the density of states, per eV and atom and averaged over about 0.1 eV, is highest (0.64) at the upper end of that range. Within 1.5 eV of the Fermi level it is lowest (0.12) at −0.05 eV."]}, "run_times": {"this_property": ["Our DFT code, r²SCAN single point with density of states, 2 runs (10 atoms, 256 k-points, 1,176-point k-mesh for the density of states): 24 to 29 s each on 16 vCPUs (AMD EPYC).", "Of these, the runs added for the analysis of the shells (methods run: r²SCAN) used 6.4 vCPU-minutes.", "Of these, the runs added for the analysis of the Fermi level (methods run: r²SCAN) used 7.7 vCPU-minutes.", "A calculation may also rest on runs that weren't added for it."]}}